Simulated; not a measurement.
{"formula": "ZnGeAs2", "space_group": "P-4m2", "property": "Bader charges", "method": {"name": "r²SCAN, with Bader's analysis of the density", "program": "our DFT code", "known_error": "In our tests on over 100 crystals, our DFT code's and VASP's mean charges of an element differed by 0.01 e in the median, and by about 0.3 e at most, in perchlorates, where our DFT code's match a calculation with all the electrons."}, "notes": ["A Bader charge is not an oxidation state: in a salt it's usually smaller, and in an alloy it also counts how the atoms share the space.", "Our own script averages the atoms' charges, and gives any maximum of the density on a bond between two like atoms of a non-metal or metalloid to those atoms.", "Electrons between the atoms, as in an electride, count as an atom's unless the density has a maximum there."], "caution": "The crystal's structure or ground state is in some doubt; see the notes after the results.", "values": {"mean_charges_e": {"Zn": 0.56, "Ge": 0.53, "As": -0.54}, "mean_basin_volumes_Å3": {"Zn": 15.6, "Ge": 19.7, "As": 27.4}}, "structure": {"cell": {"a": 3.98, "c": 5.685}, "sites": [["Zn", "1a", 0, 0, 0], ["Ge", "1c", 0.5, 0.5, 0.5], ["As", "2g", 0, 0.5, 0.2435]], "relaxed_in": "r²SCAN", "starting_structure": "a calculated one from the Materials Project"}, "ground_state": {"method": "r²SCAN", "program": "our DFT code", "energy_above_hull_meV_per_atom": 27, "magnetic_order": "none"}, "notes_on_the_results": {"notes": ["The remaining notes are on the crystal's structure and ground state.", "The crystal lies 27 meV per atom above another structure of this formula, a measured one (COD 2310650) in space group I-42d.", "The ground state's bands, in r²SCAN, touch or overlap only slightly, and that functional can close a real gap."]}, "run_times": {"this_property": ["Our DFT code, r²SCAN single point with Bader charges (4 atoms, 2,304 k-points): 24 s on 4 vCPUs (AMD EPYC)."]}}